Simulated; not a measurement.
{"fragment": "SiH2N(C(CH3)(NCH(CH3)2))(CH(CH3)2)", "formula": "SiC8H19N2", "face": "Co(0001)", "about": "Part of a network of reactions for the thermal atomic layer deposition of Co on itself. The slab was cut from the crystal at rev-vdW-DF2's lattice (a = 2.478, c = 4.003 Å), and is 6.0 Å thick, with its lowest 50% of atoms held. It's a magnet in rev-vdW-DF2, with up to 1.7 μB on an atom, and the learned potentials that proposed its structures take no spin. In rev-vdW-DF2's tests of this slab with Cl, CO and an adatom, a finer k-mesh than the energies' moved an energy of adsorption by up to 0.02 eV (1.2%), a wider cell (where the site was the same) by 0.01 eV (0.7%), and more held layers by 0.02 eV (0.9%), where the percentages are of those energies' mean size. r²SCAN+rVV10 makes the clean slab a stronger magnet than rev-vdW-DF2 does (1.80 μB an atom against 1.67), and can stand apart on it: counted from CH₄ and H₂, it puts a C atom 0.67 eV higher, against at most 0.13 on the pure metals without spin.", "method": "Plane-wave PAW DFT. rev-vdW-DF2 made the structures and vibrations, from starts that learned potentials proposed, and r²SCAN+rVV10, optB88-vdW and RPBE are single points on those structures. optB88-vdW is close kin to rev-vdW-DF2, so their agreement shows little, and RPBE has no dispersion, so it binds large fragments too weakly. A star marks what is adsorbed. Each fragment is alone in its cell on a clean face, where a film that grows is crowded and rough. Energies are electronic, with no zero-point energy unless they say so. The slab is Co100, with its lowest 50 atoms held, in a cell of 1.33 nm² by 25 Å, with a dipole correction. Its k-mesh is 2×2 shifted for structures and 2×2 shifted for energies, which are extrapolated from a Gaussian smearing of 0.2 eV. Each energy had a search for lower electronic states. rev-vdW-DF2's also tested for a magnet, and the other methods have spin only where it found one. Free molecules and solids were relaxed in rev-vdW-DF2 too, in cells and meshes of their own, and each method has one cutoff for them and the slab. Atoms count as bonded within 1.22 times the sum of their covalent radii plus 0.1 Å, and hollows of different stacking aren't told apart. Wavenumbers are with the slab held still, so by the reduced mass the stretch of a bond to one of its atoms is too low, by up to about half where that atom is much the lighter.", "search": "The learned potential PET-MAD relaxed 112 starts, which were made by docking it at random sites. It then tried 96 changes to the lowest. Another learned potential relaxed 144 more starts. DFT relaxed 4 of the proposed structures.", "known_errors": ["Against 9 binding energies of H, O and small molecules on Ru, Rh and Ir, derived from measurements, the mean absolute error was 0.33 eV (29% of the mean size) in rev-vdW-DF2, 0.49 (43%) in r²SCAN+rVV10, 0.33 (29%) in optB88-vdW and 0.29 (25%) in RPBE. In rev-vdW-DF2, all of them were too strong. RPBE's error is mostly that of NH₃ and two alkanes, which it binds too weakly or not at all. In rev-vdW-DF2, 7 differences between them of over 0.2 eV (0.61 on average) were 25% off, and 100% had the right sign. So rev-vdW-DF2 missed our pass mark (0.2 eV and 25%, with differences under 50% off and 85% right in sign). Trends between faces are barely tested. No measured case had a halogen, a precursor or a large ligand, or was on Mo or a compound.", "A random 75 early fragments were searched again, about three times as hard and from another seed. In rev-vdW-DF2 that found a state over 0.1 eV lower (3% of a mean formation energy) in 6 of them, by at most 0.8 eV. The larger ones among them had had about 50 to 65 starts on PET-MAD, where later ones have 112."], "first_starts_that_became_something_else_on_PET-MAD": {"SiHN(C(CH3)(NCH(CH3)2))(CH(CH3)2)* + H*": 66, "SiN(C(CH3)(NCH(CH3)2))(CH(CH3)2)* + 2 H*": 15, "SiHN(C(CH2)(NCH(CH3)2))(CH(CH3)2)* + 2 H*": 7, "[CH3][CH]([CH3])[N]1[Si]2[N]([CH]([CH3])[CH3])[C]12[CH3]* + 2 H*": 3, "others": 6}, "formation_energy_eV": {"reaction": "8 CH4(g) + 2 NH3(g) + SiH4(g) → SiH2N(C(CH3)(NCH(CH3)2))(CH(CH3)2)* + 11.5 H2(g)", "rev-vdW-DF2": 4.12, "r²SCAN+rVV10": 4.84, "optB88-vdW": 4.05, "RPBE": 8.36, "range": "4.31 eV, 81% of their mean size (0.79 eV without RPBE)", "signs": "agree"}, "in_rev-vdW-DF2": {"bonded": "N to 1 Co (×2); Si to 3 Co; H to 1 Co", "bonds_to_the_slab_Å": {"N6–Co(s)": [2.04], "N17–Co(s)": [2.27], "Si18–Co(s)": [2.2, 2.25, 2.61], "H20–Co(s)": [1.61]}, "own_bonds_Å": {"C1–C5": 1.51, "C5–N6": 1.31, "N6–C7": 1.49, "C7–C9": 1.53, "C7–C13": 1.53, "C5–N17": 1.41, "N17–Si18": 1.88, "Si18–H19": 1.5, "Si18–H20": 1.7, "N17–C21": 1.51, "C21–C23": 1.53, "C21–C27": 1.52}, "bader_charge_e": -0.03, "bader_charges_e": {"C1": 0.02, "C5": 0.95, "N6": -1.11, "C7": 0.31, "C9": 0.02, "C13": 0.02, "N17": -1.31, "Si18": 1.79, "C21": 0.29, "C23": 0.02, "C27": 0.01}, "work_function_eV": {"clean": 5.22, "with_it": 3.82}, "d_band_centre_of_the_bonded_atoms_when_clean_eV": -1.39, "moment_of_the_cell_μB": {"clean": 165.6, "with_it": 163.89}, "largest_move_of_a_slab_atom_Å": 0.18, "wavenumbers_cm-1": "49 58 74 77 89 100 131 140 152 169 179 198 208 210 225 245 278 291 321 331 364 383 408 428 436 469 524 561 565 578 705 742 771 794 855 887 894 902 930 932 971 993 1004 1007 1101 1109 1113 1115 1147 1155 1221 1244 1271 1293 1340 1342 1351 1354 1369 1373 1412 1417 1423 1428 1433 1439 1443 1450 1453 1463 1523 1545 2062 2689 2748 2899 2932 2936 2950 2974 2986 2995 2996 3007 3011 3019 3022 3027 3066 3106", "poses_and_their_eV_above_it_on_the_structures_mesh": [["N to 1 Co (×2); Si to 3 Co; H to 1 Co", 0.0], ["N to 1 Co; Si to 4 Co; H to 1 Co (×2)", 0.09], ["C to 1 Co; N to 2 Co; N to 1 Co; Si to 3 Co; H to 1 Co", 0.32], ["C to 1 Co; N to 2 Co; N to 1 Co; Si to 3 Co", 0.57]], "structure_Å": "C1 0.00 0.00 4.43; H2 0.79 0.57 4.93; H3 -0.96 0.51 4.61; H4 -0.06 -0.99 4.89; C5 0.27 -0.12 2.95; N6 -0.24 -1.06 2.21; C7 -0.98 -2.21 2.81; H8 -1.34 -2.77 1.92; C9 -2.27 -1.86 3.56; H10 -2.81 -1.07 3.02; H11 -2.91 -2.75 3.57; H12 -2.11 -1.54 4.59; C13 -0.05 -3.20 3.52; H14 -0.60 -4.13 3.73; H15 0.35 -2.82 4.48; H16 0.80 -3.45 2.87; N17 1.15 0.81 2.35; Si18 2.71 -0.09 1.80; H19 3.24 -0.62 3.11; H20 3.73 1.27 1.65; C21 1.34 2.18 2.95; H22 1.77 2.74 2.09; C23 2.37 2.33 4.07; H24 2.01 2.00 5.06; H25 2.62 3.40 4.16; H26 3.31 1.79 3.85; C27 0.02 2.88 3.27; H28 0.19 3.97 3.28; H29 -0.74 2.68 2.50; H30 -0.39 2.60 4.25; Co(s) -0.15 -1.18 0.18; Co(s) 1.06 0.96 0.09; Co(s) 2.36 -1.25 -0.04; Co(s) 3.62 1.01 0.06"}, "run_times": ["a search for a fragment's poses with the learned potential PET-MAD (130 atoms): 2,106 s on 16 vCPUs (Intel Xeon).", "relaxations with a learned potential, and not DFT (130 atoms): 48 s on one shared H100.", "rev-vdW-DF2 relaxation of a slab, 5 runs (100 to 130 atoms): 225 to 2,188 s each on 16 vCPUs (AMD EPYC, Intel Xeon).", "rev-vdW-DF2 single point on a slab, with a search for lower electronic states, 4 runs (100 to 130 atoms): 353 to 685 s each on 16 vCPUs (AMD EPYC, Intel Xeon).", "r²SCAN+rVV10 single point on a slab, with a search for lower electronic states, 2 runs (100 to 130 atoms): 616 to 836 s each on 16 vCPUs (AMD EPYC, Intel Xeon).", "optB88-vdW single point on a slab, with a search for lower electronic states, 2 runs (100 to 130 atoms): 289 to 579 s each on 16 vCPUs (AMD EPYC).", "RPBE single point on a slab, with a search for lower electronic states, 2 runs (100 to 130 atoms): 297 to 350 s each on 16 vCPUs (AMD EPYC).", "rev-vdW-DF2 force constants of an adsorbate by finite differences in the DFT code, 5 runs (130 atoms): 1,989 to 3,647 s each on 16 vCPUs (AMD EPYC, Intel Xeon)."]}